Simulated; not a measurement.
{"material": "amorphous Ta₀.₆Ge₀.₄O₂.₃ on 4H-SiC", "family": "amorphous insulators on GaN and silicon carbide", "design": {"channel": "4H-SiC", "host": "Ta", "guest": "Ge", "share": 0.4, "nitrogen": 0}, "what": "one periodic stack of amorphous Ta₀.₆Ge₀.₄O₂.₃ and 4H-SiC(0001), with two interfaces", "formula": "Ta18C120Ge12H24O81Si120", "method": "Quenched from the melt with the learned potential PET-MAD, and partly relaxed in r²SCAN with the channel's inner planes held. The barriers use this stack's line-up, HSE06 edges for the channel, and dielectric-dependent PBE0 edges for the vibrating glass. The channel is two mirrored halves, whose backs are capped with hydrogen and face each other across a gap.", "check_against_measurements": {"summary": "Barriers for holes were compared with 18 photoemission values from three groups, mostly of simple oxides on GaN. A change of insulator within one group's values was 0.63 eV off, against 1.03 eV for predicting no change, but among the metal oxides alone it was hardly better than predicting no change. Barriers for electrons failed the same check (1.6 eV off, no better than no change), and oxynitrides, the interface's own dipole and the other properties are unchecked.", "properties": {"barrier for holes": {"bar": "missed, with an error in a change of 0.63 eV, where 0.5 was allowed and predicting no change gives 1.03", "least_change_taken_as_resolved": "0.65 eV"}}, "failed": {"barrier for electrons": "an error in a change of 1.63 eV, against a bar of 0.50 and 1.60 for predicting no change"}}, "known_limit": "Against 12 measured cases on GaN and SiC, ten of this method's conduction edges were within about 0.8 eV, as often high as low. MgO's was about 3 eV too low, and that of an oxide of Al and Ti 1.5 eV too high. So a change in the barrier for electrons between insulators was no better than predicting none.", "caveats": ["By our own rule, a cell is partly crystallised if its cations' strongest Bragg peak is over half a perfect crystal's. Glassy ones have 0.15 to 0.4 of it, and some lie between.", "The hybrid's gaps of these glasses can miss those of real films by about 2 eV either way. Silica's is 9.9 eV against a measured 8.9 (Afanas'ev and Stesmans, 2000), and MgO's barriers on GaN are 2.3 eV for holes and 0.1 for electrons, against a measured 1.2 and 2.8 (Supardan and colleagues, 2019)."], "quench_ps": 13.8, "partly_crystallised": false, "strongest_bragg_peak_of_the_cations": 0.316, "barriers_ev": {"electrons": 0.328, "holes": 2.793}, "r2scan_gap_at_one_k_point_ev": 2.093, "largest_force_left_ev_angstrom": 0.085, "structure_from_learned_potential": {"lattice_angstrom": [[9.228, 5.328, 0.0], [-9.228, 5.328, 0.0], [0.0, 0.0, 46.767]], "sites_fractional": [["Si", 0.0037, 0.5032, 0.5862], ["Si", 0.173, 0.8377, 0.587], ["Si", 0.9992, 0.0045, 0.5877], ["Si", 0.1678, 0.3342, 0.5858], ["Si", 0.3319, 0.6636, 0.5868], ["Si", 0.3392, 0.1695, 0.587], ["Si", 0.5034, 0.5022, 0.5856], ["Si", 0.6686, 0.8344, 0.5855], ["Si", 0.5036, 0.0045, 0.5865], ["Si", 0.6713, 0.3371, 0.5849], ["Si", 0.8354, 0.669, 0.586], ["Si", 0.8341, 0.1677, 0.5852], ["C", 0.1691, 0.6699, 0.5727], ["C", 0.3366, 0.003, 0.5727], ["C", 0.1699, 0.1677, 0.574], ["C", 0.3352, 0.4998, 0.5725], ["C", 0.4999, 0.8343, 0.574], ["C", 0.5025, 0.3356, 0.5724], ["C", 0.6689, 0.6682, 0.5717], ["C", 0.834, 0.0008, 0.5721], ["C", 0.6685, 0.1687, 0.5719], ["C", 0.8374, 0.5036, 0.5728], ["C", 0.0037, 0.8376, 0.5744], ["C", 0.0019, 0.3353, 0.5722], ["Si", 0.1671, 0.6674, 0.5324], ["Si", 0.3338, 0.0005, 0.5324], ["Si", 0.1673, 0.1666, 0.5328], ["Si", 0.3335, 0.4998, 0.5323], ["Si", 0.4996, 0.8335, 0.5328], ["Si", 0.5, 0.3335, 0.5322], ["Si", 0.667, 0.6668, 0.5319], ["Si", 0.8335, 0.9999, 0.5321], ["Si", 0.6667, 0.1667, 0.532], ["Si", 0.8341, 0.5007, 0.5322], ["Si", 0.0007, 0.8344, 0.533], ["Si", 0.0003, 0.3338, 0.5321], ["C", 0.1667, 0.5, 0.5188], ["C", 0.3333, 0.8333, 0.5188], ["C", 0.1667, 1.0, 0.5188], ["C", 0.3333, 0.3333, 0.5188], ["C", 0.5, 0.6667, 0.5188], ["C", 0.5, 0.1667, 0.5188], ["C", 0.6667, 0.5, 0.5188], ["C", 0.8333, 0.8333, 0.5188], ["C", 0.6667, 1.0, 0.5188], ["C", 0.8333, 0.3333, 0.5188], ["C", 0.0, 0.6667, 0.5188], ["C", 0.0, 0.1667, 0.5188], ["Si", 0.1667, 0.5, 0.4783], ["Si", 0.3333, 0.8333, 0.4783], ["Si", 0.1667, 1.0, 0.4783], ["Si", 0.3333, 0.3333, 0.4783], ["Si", 0.5, 0.6667, 0.4783], ["Si", 0.5, 0.1667, 0.4783], ["Si", 0.6667, 0.5, 0.4783], ["Si", 0.8333, 0.8333, 0.4783], ["Si", 0.6667, 1.0, 0.4783], ["Si", 0.8333, 0.3333, 0.4783], ["Si", 0.0, 0.6667, 0.4783], ["Si", 0.0, 0.1667, 0.4783], ["C", 0.1667, 0.6667, 0.4648], ["C", 0.3333, 0.0, 0.4648], ["C", 0.1667, 0.1667, 0.4648], ["C", 0.3333, 0.5, 0.4648], ["C", 0.5, 0.8333, 0.4648], ["C", 0.5, 0.3333, 0.4648], ["C", 0.6667, 0.6667, 0.4648], ["C", 0.8333, 0.0, 0.4648], ["C", 0.6667, 0.1667, 0.4648], ["C", 0.8333, 0.5, 0.4648], ["C", 0.0, 0.8333, 0.4648], ["C", 0.0, 0.3333, 0.4648], ["Si", 0.1667, 0.6667, 0.4244], ["Si", 0.3333, 0.0, 0.4244], ["Si", 0.1667, 0.1667, 0.4244], ["Si", 0.3333, 0.5, 0.4244], ["Si", 0.5, 0.8333, 0.4244], ["Si", 0.5, 0.3333, 0.4244], ["Si", 0.6667, 0.6667, 0.4244], ["Si", 0.8333, 0.0, 0.4244], ["Si", 0.6667, 0.1667, 0.4244], ["Si", 0.8333, 0.5, 0.4244], ["Si", 0.0, 0.8333, 0.4244], ["Si", 0.0, 0.3333, 0.4244], ["C", 1.0, 0.5, 0.4111], ["C", 0.1667, 0.8333, 0.4111], ["C", 0.0, 0.0, 0.4111], ["C", 0.1667, 0.3333, 0.4111], ["C", 0.3333, 0.6667, 0.4111], ["C", 0.3333, 0.1667, 0.4111], ["C", 0.5, 0.5, 0.4111], ["C", 0.6667, 0.8333, 0.4111], ["C", 0.5, 1.0, 0.4111], ["C", 0.6667, 0.3333, 0.4111], ["C", 0.8333, 0.6667, 0.4111], ["C", 0.8333, 0.1667, 0.4111], ["Si", 1.0, 0.5, 0.3706], ["Si", 0.1667, 0.8333, 0.3706], ["Si", 0.0, 0.0, 0.3706], ["Si", 0.1667, 0.3333, 0.3706], ["Si", 0.3333, 0.6667, 0.3706], ["Si", 0.3333, 0.1667, 0.3706], ["Si", 0.5, 0.5, 0.3706], ["Si", 0.6667, 0.8333, 0.3706], ["Si", 0.5, 1.0, 0.3706], ["Si", 0.6667, 0.3333, 0.3706], ["Si", 0.8333, 0.6667, 0.3706], ["Si", 0.8333, 0.1667, 0.3706], ["C", 0.1667, 0.6667, 0.3571], ["C", 0.3333, 0.0, 0.3571], ["C", 0.1667, 0.1667, 0.3571], ["C", 0.3333, 0.5, 0.3571], ["C", 0.5, 0.8333, 0.3571], ["C", 0.5, 0.3333, 0.3571], ["C", 0.6667, 0.6667, 0.3571], ["C", 0.8333, 0.0, 0.3571], ["C", 0.6667, 0.1667, 0.3571], ["C", 0.8333, 0.5, 0.3571], ["C", 0.0, 0.8333, 0.3571], ["C", 0.0, 0.3333, 0.3571], ["H", 0.1667, 0.6667, 0.3343], ["H", 0.3333, 0.0, 0.3343], ["H", 0.1667, 0.1667, 0.3343], ["H", 0.3333, 0.5, 0.3343], ["H", 0.5, 0.8333, 0.3343], ["H", 0.5, 0.3333, 0.3343], ["H", 0.6667, 0.6667, 0.3343], ["H", 0.8333, 0.0, 0.3343], ["H", 0.6667, 0.1667, 0.3343], ["H", 0.8333, 0.5, 0.3343], ["H", 0.0, 0.8333, 0.3343], ["H", 0.0, 0.3333, 0.3343], ["Si", 0.0029, 0.5079, 0.0006], ["Si", 0.17, 0.8365, 0.9996], ["Si", 0.0048, 0.0072, 0.9975], ["Si", 0.1683, 0.3386, 0.0023], ["Si", 0.3328, 0.6722, 0.0026], ["Si", 0.3349, 0.1678, 0.0008], ["Si", 0.4917, 0.505, 0.9979], ["Si", 0.6639, 0.8354, 0.0002], ["Si", 0.4985, 0.0016, 0.0028], ["Si", 0.6652, 0.3399, 0.0004], ["Si", 0.8273, 0.6711, 0.998], ["Si", 0.8282, 0.1762, 0.997], ["C", 0.1659, 0.6715, 0.0149], ["C", 0.3316, 0.0015, 0.0148], ["C", 0.168, 0.1692, 0.0136], ["C", 0.3328, 0.505, 0.0149], ["C", 0.5014, 0.837, 0.0149], ["C", 0.4981, 0.3398, 0.0125], ["C", 0.662, 0.6675, 0.013], ["C", 0.8344, 0.0076, 0.0104], ["C", 0.6657, 0.1722, 0.0136], ["C", 0.8337, 0.5065, 0.0126], ["C", 0.9993, 0.8363, 0.0112], ["C", 0.9968, 0.3363, 0.0127], ["Si", 0.1662, 0.6675, 0.0544], ["Si", 0.3325, 0.9999, 0.0544], ["Si", 0.1667, 0.1663, 0.0538], ["Si", 0.334, 0.5009, 0.0544], ["Si", 0.5005, 0.8337, 0.0545], ["Si", 0.4996, 0.3349, 0.0534], ["Si", 0.6655, 0.6662, 0.0533], ["Si", 0.834, 0.002, 0.0525], ["Si", 0.6672, 0.1679, 0.0538], ["Si", 0.8335, 0.5018, 0.0534], ["Si", 0.9997, 0.8337, 0.0527], ["Si", 0.9986, 0.3333, 0.0535], ["C", 0.1667, 0.5, 0.0672], ["C", 0.3333, 0.8333, 0.0672], ["C", 0.1667, 1.0, 0.0672], ["C", 0.3333, 0.3333, 0.0672], ["C", 0.5, 0.6667, 0.0672], ["C", 0.5, 0.1667, 0.0672], ["C", 0.6667, 0.5, 0.0672], ["C", 0.8333, 0.8333, 0.0672], ["C", 0.6667, 1.0, 0.0672], ["C", 0.8333, 0.3333, 0.0672], ["C", 0.0, 0.6667, 0.0672], ["C", 0.0, 0.1667, 0.0672], ["Si", 0.1667, 0.5, 0.1077], ["Si", 0.3333, 0.8333, 0.1077], ["Si", 0.1667, 1.0, 0.1077], ["Si", 0.3333, 0.3333, 0.1077], ["Si", 0.5, 0.6667, 0.1077], ["Si", 0.5, 0.1667, 0.1077], ["Si", 0.6667, 0.5, 0.1077], ["Si", 0.8333, 0.8333, 0.1077], ["Si", 0.6667, 1.0, 0.1077], ["Si", 0.8333, 0.3333, 0.1077], ["Si", 0.0, 0.6667, 0.1077], ["Si", 0.0, 0.1667, 0.1077], ["C", 0.1667, 0.6667, 0.1212], ["C", 0.3333, 0.0, 0.1212], ["C", 0.1667, 0.1667, 0.1212], ["C", 0.3333, 0.5, 0.1212], ["C", 0.5, 0.8333, 0.1212], ["C", 0.5, 0.3333, 0.1212], ["C", 0.6667, 0.6667, 0.1212], ["C", 0.8333, 0.0, 0.1212], ["C", 0.6667, 0.1667, 0.1212], ["C", 0.8333, 0.5, 0.1212], ["C", 0.0, 0.8333, 0.1212], ["C", 0.0, 0.3333, 0.1212], ["Si", 0.1667, 0.6667, 0.1615], ["Si", 0.3333, 0.0, 0.1615], ["Si", 0.1667, 0.1667, 0.1615], ["Si", 0.3333, 0.5, 0.1615], ["Si", 0.5, 0.8333, 0.1615], ["Si", 0.5, 0.3333, 0.1615], ["Si", 0.6667, 0.6667, 0.1615], ["Si", 0.8333, 0.0, 0.1615], ["Si", 0.6667, 0.1667, 0.1615], ["Si", 0.8333, 0.5, 0.1615], ["Si", 0.0, 0.8333, 0.1615], ["Si", 0.0, 0.3333, 0.1615], ["C", 1.0, 0.5, 0.1749], ["C", 0.1667, 0.8333, 0.1749], ["C", 0.0, 0.0, 0.1749], ["C", 0.1667, 0.3333, 0.1749], ["C", 0.3333, 0.6667, 0.1749], ["C", 0.3333, 0.1667, 0.1749], ["C", 0.5, 0.5, 0.1749], ["C", 0.6667, 0.8333, 0.1749], ["C", 0.5, 1.0, 0.1749], ["C", 0.6667, 0.3333, 0.1749], ["C", 0.8333, 0.6667, 0.1749], ["C", 0.8333, 0.1667, 0.1749], ["Si", 1.0, 0.5, 0.2154], ["Si", 0.1667, 0.8333, 0.2154], ["Si", 0.0, 0.0, 0.2154], ["Si", 0.1667, 0.3333, 0.2154], ["Si", 0.3333, 0.6667, 0.2154], ["Si", 0.3333, 0.1667, 0.2154], ["Si", 0.5, 0.5, 0.2154], ["Si", 0.6667, 0.8333, 0.2154], ["Si", 0.5, 1.0, 0.2154], ["Si", 0.6667, 0.3333, 0.2154], ["Si", 0.8333, 0.6667, 0.2154], ["Si", 0.8333, 0.1667, 0.2154], ["C", 0.1667, 0.6667, 0.2288], ["C", 0.3333, 0.0, 0.2288], ["C", 0.1667, 0.1667, 0.2288], ["C", 0.3333, 0.5, 0.2288], ["C", 0.5, 0.8333, 0.2288], ["C", 0.5, 0.3333, 0.2288], ["C", 0.6667, 0.6667, 0.2288], ["C", 0.8333, 0.0, 0.2288], ["C", 0.6667, 0.1667, 0.2288], ["C", 0.8333, 0.5, 0.2288], ["C", 0.0, 0.8333, 0.2288], ["C", 0.0, 0.3333, 0.2288], ["H", 0.1667, 0.6667, 0.2517], ["H", 0.3333, 0.0, 0.2517], ["H", 0.1667, 0.1667, 0.2517], ["H", 0.3333, 0.5, 0.2517], ["H", 0.5, 0.8333, 0.2517], ["H", 0.5, 0.3333, 0.2517], ["H", 0.6667, 0.6667, 0.2517], ["H", 0.8333, 0.0, 0.2517], ["H", 0.6667, 0.1667, 0.2517], ["H", 0.8333, 0.5, 0.2517], ["H", 0.0, 0.8333, 0.2517], ["H", 0.0, 0.3333, 0.2517], ["O", 0.7069, 0.5969, 0.8215], ["O", 0.9349, 0.6208, 0.7973], ["O", 0.0484, 0.6598, 0.9117], ["O", 0.5619, 0.2178, 0.6721], ["Ta", 0.1781, 0.6503, 0.9405], ["O", 0.4373, 0.4884, 0.8583], ["Ta", 0.1406, 0.7148, 0.7445], ["Ta", 0.0398, 0.3859, 0.789], ["O", 0.6695, 0.8213, 0.6205], ["O", 0.6388, 0.2928, 0.725], ["O", 0.1961, 0.837, 0.7823], ["Ge", 0.3332, 0.6896, 0.6888], ["O", 0.9271, 0.3924, 0.8177], ["O", 0.9896, 0.0228, 0.6221], ["O", 0.216, 0.4507, 0.8163], ["O", 0.7038, 0.4491, 0.8636], ["Ta", 0.7819, 0.4608, 0.8225], ["O", 0.32, 0.6532, 0.8763], ["O", 0.1464, 0.5746, 0.7729], ["Ta", 0.941, 0.1303, 0.6502], ["O", 0.5346, 0.7346, 0.8287], ["Ta", 0.8742, 0.5771, 0.8902], ["O", 0.8963, 0.8796, 0.714], ["O", 0.1949, 0.8379, 0.9642], ["O", 0.8907, 0.755, 0.879], ["O", 0.5659, 0.7598, 0.9096], ["Ge", 0.7267, 0.2733, 0.9399], ["O", 0.4131, 0.0432, 0.812], ["O", 0.6674, 0.7809, 0.7799], ["O", 0.217, 0.0132, 0.9176], ["Ge", 0.0765, 0.0911, 0.7696], ["O", 0.3243, 0.6785, 0.9684], ["O", 0.3556, 0.9542, 0.6816], ["O", 0.4706, 0.5114, 0.9624], ["Ta", 0.5001, 0.1028, 0.8476], ["O", 0.7865, 0.0027, 0.6736], ["O", 0.4413, 0.2159, 0.8681], ["O", 0.3164, 0.1618, 0.7067], ["O", 0.8012, 0.6761, 0.9633], ["Ge", 0.9628, 0.9052, 0.8566], ["O", 0.0164, 0.5071, 0.621], ["O", 0.946, 0.9058, 0.7715], ["O", 0.3456, 0.1511, 0.9659], ["O", 0.5072, 0.9593, 0.8708], ["O", 0.9607, 0.5754, 0.7317], ["Ta", 0.5189, 0.4161, 0.8823], ["Ge", 0.3294, 0.0253, 0.7778], ["O", 0.3465, 0.8394, 0.9204], ["Ta", 0.7748, 0.4247, 0.7495], ["O", 0.5017, 0.8172, 0.677], ["Ge", 0.448, 0.8074, 0.8943], ["Ta", 0.0605, 0.0462, 0.9213], ["O", 0.0958, 0.139, 0.7343], ["O", 0.8886, 0.3401, 0.7609], ["O", 0.1748, 0.3446, 0.9683], ["O", 0.8126, 0.1968, 0.9615], ["Ta", 0.6944, 0.7274, 0.9353], ["O", 0.6763, 0.2391, 0.8368], ["Ta", 0.3469, 0.5999, 0.8392], ["Ge", 0.2899, 0.4055, 0.9386], ["O", 0.6836, 0.5646, 0.9084], ["Ta", 0.1517, 0.483, 0.645], ["O", 0.8203, 0.3953, 0.9126], ["Ge", 0.6663, 0.8316, 0.6876], ["Ge", 0.6708, 0.6686, 0.6351], ["O", 0.362, 0.1745, 0.6223], ["Ta", 0.0915, 0.0119, 0.704], ["O", 0.7404, 0.5936, 0.7476], ["O", 0.8232, 0.6674, 0.6211], ["O", 0.5102, 0.0238, 0.6217], ["O", 0.1909, 0.8481, 0.6218], ["O", 0.1832, 0.6783, 0.6678], ["O", 0.4914, 0.9986, 0.9683], ["O", 0.835, 0.1609, 0.6197], ["O", 0.6697, 0.3339, 0.6198], ["O", 0.1014, 0.8932, 0.8371], ["O", 0.0289, 0.0201, 0.963], ["Ta", 0.7791, 0.7824, 0.7475], ["O", 0.0827, 0.1303, 0.6755], ["O", 0.0738, 0.8782, 0.6732], ["O", 0.2462, 0.1274, 0.7834], ["O", 0.5552, 0.1543, 0.9226], ["O", 0.9679, 0.5965, 0.8515], ["O", 0.0225, 0.5291, 0.9656], ["O", 0.9956, 0.3204, 0.6638], ["O", 0.6873, 0.3789, 0.7873], ["Ta", 0.3754, 0.0259, 0.9406], ["O", 0.146, 0.882, 0.7298], ["O", 0.6364, 0.7975, 0.7243], ["O", 0.6797, 0.6883, 0.6718], ["O", 0.4046, 0.3787, 0.9144], ["O", 0.0275, 0.2014, 0.7881], ["O", 0.6673, 0.3503, 0.9656], ["O", 0.1376, 0.2404, 0.9214], ["O", 0.1577, 0.3357, 0.6212], ["O", 0.8358, 0.9023, 0.8328], ["O", 0.4324, 0.0474, 0.7476], ["Ge", 0.6965, 0.7517, 0.8149], ["O", 0.034, 0.0497, 0.8795], ["O", 0.653, 0.8214, 0.9655], ["Ta", 0.4576, 0.1208, 0.7067], ["Ta", 0.098, 0.7323, 0.8201], ["O", 0.2825, 0.5159, 0.6774], ["O", 0.2605, 0.718, 0.8281], ["O", 0.8532, 0.8874, 0.922], ["O", 0.5177, 0.5146, 0.621], ["Ge", 0.5238, 0.1846, 0.6362], ["Ge", 0.2023, 0.8492, 0.6587], ["O", 0.311, 0.6337, 0.621], ["O", 0.2329, 0.5245, 0.9243], ["O", 0.2898, 0.7145, 0.7234]]}, "structure_after_r2scan": {"lattice_angstrom": [[9.228, 5.328, 0.0], [-9.228, 5.328, 0.0], [0.0, 0.0, 46.767]], "sites_fractional": [["Si", 0.0025, 0.4991, 0.5862], ["Si", 0.1715, 0.8337, 0.5868], ["Si", 0.9984, 0.0016, 0.5873], ["Si", 0.1678, 0.3312, 0.5847], ["Si", 0.3309, 0.6605, 0.5866], ["Si", 0.3371, 0.1665, 0.5865], ["Si", 0.5017, 0.499, 0.5851], ["Si", 0.6676, 0.8315, 0.5854], ["Si", 0.5018, 0.0015, 0.5865], ["Si", 0.6692, 0.3339, 0.5853], ["Si", 0.8346, 0.666, 0.5858], ["Si", 0.8323, 0.164, 0.5852], ["C", 0.1678, 0.6667, 0.5728], ["C", 0.3349, 0.9997, 0.5727], ["C", 0.1686, 0.1645, 0.5735], ["C", 0.3347, 0.4978, 0.5721], ["C", 0.499, 0.8318, 0.5742], ["C", 0.5013, 0.3328, 0.5723], ["C", 0.6682, 0.6659, 0.5716], ["C", 0.8329, 0.998, 0.5721], ["C", 0.6676, 0.1663, 0.5721], ["C", 0.8363, 0.5003, 0.5731], ["C", 0.0029, 0.8348, 0.5744], ["C", 0.0005, 0.3318, 0.5723], ["Si", 0.1669, 0.6668, 0.5324], ["Si", 0.3335, 0.9998, 0.5324], ["Si", 0.1671, 0.1659, 0.5325], ["Si", 0.3336, 0.4996, 0.532], ["Si", 0.4994, 0.8331, 0.5328], ["Si", 0.4999, 0.333, 0.5321], ["Si", 0.6669, 0.6665, 0.5318], ["Si", 0.8333, 0.9994, 0.5321], ["Si", 0.6666, 0.1664, 0.5321], ["Si", 0.8339, 0.4999, 0.5323], ["Si", 0.0006, 0.8339, 0.5329], ["Si", 0.9999, 0.3331, 0.5321], ["C", 0.1667, 0.5, 0.5188], ["C", 0.3333, 0.8333, 0.5188], ["C", 0.1667, 1.0, 0.5188], ["C", 0.3333, 0.3333, 0.5188], ["C", 0.5, 0.6667, 0.5188], ["C", 0.5, 0.1667, 0.5188], ["C", 0.6667, 0.5, 0.5188], ["C", 0.8333, 0.8333, 0.5188], ["C", 0.6667, 1.0, 0.5188], ["C", 0.8333, 0.3333, 0.5188], ["C", 0.0, 0.6667, 0.5188], ["C", 0.0, 0.1667, 0.5188], ["Si", 0.1667, 0.5, 0.4783], ["Si", 0.3333, 0.8333, 0.4783], ["Si", 0.1667, 1.0, 0.4783], ["Si", 0.3333, 0.3333, 0.4783], ["Si", 0.5, 0.6667, 0.4783], ["Si", 0.5, 0.1667, 0.4783], ["Si", 0.6667, 0.5, 0.4783], ["Si", 0.8333, 0.8333, 0.4783], ["Si", 0.6667, 1.0, 0.4783], ["Si", 0.8333, 0.3333, 0.4783], ["Si", 0.0, 0.6667, 0.4783], ["Si", 0.0, 0.1667, 0.4783], ["C", 0.1667, 0.6667, 0.4648], ["C", 0.3333, 0.0, 0.4648], ["C", 0.1667, 0.1667, 0.4648], ["C", 0.3333, 0.5, 0.4648], ["C", 0.5, 0.8333, 0.4648], ["C", 0.5, 0.3333, 0.4648], ["C", 0.6667, 0.6667, 0.4648], ["C", 0.8333, 0.0, 0.4648], ["C", 0.6667, 0.1667, 0.4648], ["C", 0.8333, 0.5, 0.4648], ["C", 0.0, 0.8333, 0.4648], ["C", 0.0, 0.3333, 0.4648], ["Si", 0.1667, 0.6667, 0.4244], ["Si", 0.3333, 0.0, 0.4244], ["Si", 0.1667, 0.1667, 0.4244], ["Si", 0.3333, 0.5, 0.4244], ["Si", 0.5, 0.8333, 0.4244], ["Si", 0.5, 0.3333, 0.4244], ["Si", 0.6667, 0.6667, 0.4244], ["Si", 0.8333, 0.0, 0.4244], ["Si", 0.6667, 0.1667, 0.4244], ["Si", 0.8333, 0.5, 0.4244], ["Si", 0.0, 0.8333, 0.4244], ["Si", 0.0, 0.3333, 0.4244], ["C", 1.0, 0.5, 0.4111], ["C", 0.1667, 0.8333, 0.4111], ["C", 0.0, 0.0, 0.4111], ["C", 0.1667, 0.3333, 0.4111], ["C", 0.3333, 0.6667, 0.4111], ["C", 0.3333, 0.1667, 0.4111], ["C", 0.5, 0.5, 0.4111], ["C", 0.6667, 0.8333, 0.4111], ["C", 0.5, 1.0, 0.4111], ["C", 0.6667, 0.3333, 0.4111], ["C", 0.8333, 0.6667, 0.4111], ["C", 0.8333, 0.1667, 0.4111], ["Si", 1.0, 0.5, 0.3706], ["Si", 0.1667, 0.8333, 0.3706], ["Si", 0.0, 0.0, 0.3706], ["Si", 0.1667, 0.3333, 0.3706], ["Si", 0.3333, 0.6667, 0.3706], ["Si", 0.3333, 0.1667, 0.3706], ["Si", 0.5, 0.5, 0.3706], ["Si", 0.6667, 0.8333, 0.3706], ["Si", 0.5, 1.0, 0.3706], ["Si", 0.6667, 0.3333, 0.3706], ["Si", 0.8333, 0.6667, 0.3706], ["Si", 0.8333, 0.1667, 0.3706], ["C", 0.1667, 0.6667, 0.3571], ["C", 0.3333, 0.0, 0.3571], ["C", 0.1667, 0.1667, 0.3571], ["C", 0.3333, 0.5, 0.3571], ["C", 0.5, 0.8333, 0.3571], ["C", 0.5, 0.3333, 0.3571], ["C", 0.6667, 0.6667, 0.3571], ["C", 0.8333, 0.0, 0.3571], ["C", 0.6667, 0.1667, 0.3571], ["C", 0.8333, 0.5, 0.3571], ["C", 0.0, 0.8333, 0.3571], ["C", 0.0, 0.3333, 0.3571], ["H", 0.1667, 0.6667, 0.3343], ["H", 0.3333, 0.0, 0.3343], ["H", 0.1667, 0.1667, 0.3343], ["H", 0.3333, 0.5, 0.3343], ["H", 0.5, 0.8333, 0.3343], ["H", 0.5, 0.3333, 0.3343], ["H", 0.6667, 0.6667, 0.3343], ["H", 0.8333, 0.0, 0.3343], ["H", 0.6667, 0.1667, 0.3343], ["H", 0.8333, 0.5, 0.3343], ["H", 0.0, 0.8333, 0.3343], ["H", 0.0, 0.3333, 0.3343], ["Si", 0.9994, 0.504, 0.0012], ["Si", 0.1681, 0.8331, 0.0003], ["Si", 0.0023, 0.0026, 0.9981], ["Si", 0.1712, 0.3351, 0.0002], ["Si", 0.3299, 0.6661, 0.0008], ["Si", 0.3342, 0.1652, 0.0007], ["Si", 0.5013, 0.5061, 0.9993], ["Si", 0.6655, 0.8335, 0.0006], ["Si", 0.4969, 0.9975, 0.0022], ["Si", 0.6648, 0.3356, 0.0006], ["Si", 0.8287, 0.6674, 0.9992], ["Si", 0.8267, 0.1705, 0.9972], ["C", 0.1654, 0.6678, 0.0146], ["C", 0.3314, 0.999, 0.0147], ["C", 0.1672, 0.1666, 0.0131], ["C", 0.3341, 0.5019, 0.0136], ["C", 0.4988, 0.8321, 0.0139], ["C", 0.4985, 0.3363, 0.0127], ["C", 0.6664, 0.6687, 0.0144], ["C", 0.8341, 0.0051, 0.011], ["C", 0.6645, 0.1679, 0.0135], ["C", 0.8318, 0.5019, 0.0134], ["C", 0.9996, 0.834, 0.0119], ["C", 0.9991, 0.3335, 0.0114], ["Si", 0.1664, 0.667, 0.0543], ["Si", 0.3324, 0.9995, 0.0544], ["Si", 0.1666, 0.1662, 0.0536], ["Si", 0.3339, 0.5005, 0.0538], ["Si", 0.4996, 0.8324, 0.0541], ["Si", 0.4995, 0.3341, 0.0536], ["Si", 0.6665, 0.6667, 0.054], ["Si", 0.8338, 0.0015, 0.0528], ["Si", 0.6667, 0.1668, 0.0538], ["Si", 0.833, 0.5008, 0.0538], ["Si", 0.9998, 0.8333, 0.0531], ["Si", 0.9995, 0.3327, 0.0531], ["C", 0.1667, 0.5, 0.0672], ["C", 0.3333, 0.8333, 0.0672], ["C", 0.1667, 1.0, 0.0672], ["C", 0.3333, 0.3333, 0.0672], ["C", 0.5, 0.6667, 0.0672], ["C", 0.5, 0.1667, 0.0672], ["C", 0.6667, 0.5, 0.0672], ["C", 0.8333, 0.8333, 0.0672], ["C", 0.6667, 1.0, 0.0672], ["C", 0.8333, 0.3333, 0.0672], ["C", 0.0, 0.6667, 0.0672], ["C", 0.0, 0.1667, 0.0672], ["Si", 0.1667, 0.5, 0.1077], ["Si", 0.3333, 0.8333, 0.1077], ["Si", 0.1667, 1.0, 0.1077], ["Si", 0.3333, 0.3333, 0.1077], ["Si", 0.5, 0.6667, 0.1077], ["Si", 0.5, 0.1667, 0.1077], ["Si", 0.6667, 0.5, 0.1077], ["Si", 0.8333, 0.8333, 0.1077], ["Si", 0.6667, 1.0, 0.1077], ["Si", 0.8333, 0.3333, 0.1077], ["Si", 0.0, 0.6667, 0.1077], ["Si", 0.0, 0.1667, 0.1077], ["C", 0.1667, 0.6667, 0.1212], ["C", 0.3333, 0.0, 0.1212], ["C", 0.1667, 0.1667, 0.1212], ["C", 0.3333, 0.5, 0.1212], ["C", 0.5, 0.8333, 0.1212], ["C", 0.5, 0.3333, 0.1212], ["C", 0.6667, 0.6667, 0.1212], ["C", 0.8333, 0.0, 0.1212], ["C", 0.6667, 0.1667, 0.1212], ["C", 0.8333, 0.5, 0.1212], ["C", 0.0, 0.8333, 0.1212], ["C", 0.0, 0.3333, 0.1212], ["Si", 0.1667, 0.6667, 0.1615], ["Si", 0.3333, 0.0, 0.1615], ["Si", 0.1667, 0.1667, 0.1615], ["Si", 0.3333, 0.5, 0.1615], ["Si", 0.5, 0.8333, 0.1615], ["Si", 0.5, 0.3333, 0.1615], ["Si", 0.6667, 0.6667, 0.1615], ["Si", 0.8333, 0.0, 0.1615], ["Si", 0.6667, 0.1667, 0.1615], ["Si", 0.8333, 0.5, 0.1615], ["Si", 0.0, 0.8333, 0.1615], ["Si", 0.0, 0.3333, 0.1615], ["C", 1.0, 0.5, 0.1749], ["C", 0.1667, 0.8333, 0.1749], ["C", 0.0, 0.0, 0.1749], ["C", 0.1667, 0.3333, 0.1749], ["C", 0.3333, 0.6667, 0.1749], ["C", 0.3333, 0.1667, 0.1749], ["C", 0.5, 0.5, 0.1749], ["C", 0.6667, 0.8333, 0.1749], ["C", 0.5, 1.0, 0.1749], ["C", 0.6667, 0.3333, 0.1749], ["C", 0.8333, 0.6667, 0.1749], ["C", 0.8333, 0.1667, 0.1749], ["Si", 1.0, 0.5, 0.2154], ["Si", 0.1667, 0.8333, 0.2154], ["Si", 0.0, 0.0, 0.2154], ["Si", 0.1667, 0.3333, 0.2154], ["Si", 0.3333, 0.6667, 0.2154], ["Si", 0.3333, 0.1667, 0.2154], ["Si", 0.5, 0.5, 0.2154], ["Si", 0.6667, 0.8333, 0.2154], ["Si", 0.5, 1.0, 0.2154], ["Si", 0.6667, 0.3333, 0.2154], ["Si", 0.8333, 0.6667, 0.2154], ["Si", 0.8333, 0.1667, 0.2154], ["C", 0.1667, 0.6667, 0.2288], ["C", 0.3333, 0.0, 0.2288], ["C", 0.1667, 0.1667, 0.2288], ["C", 0.3333, 0.5, 0.2288], ["C", 0.5, 0.8333, 0.2288], ["C", 0.5, 0.3333, 0.2288], ["C", 0.6667, 0.6667, 0.2288], ["C", 0.8333, 0.0, 0.2288], ["C", 0.6667, 0.1667, 0.2288], ["C", 0.8333, 0.5, 0.2288], ["C", 0.0, 0.8333, 0.2288], ["C", 0.0, 0.3333, 0.2288], ["H", 0.1667, 0.6667, 0.2517], ["H", 0.3333, 0.0, 0.2517], ["H", 0.1667, 0.1667, 0.2517], ["H", 0.3333, 0.5, 0.2517], ["H", 0.5, 0.8333, 0.2517], ["H", 0.5, 0.3333, 0.2517], ["H", 0.6667, 0.6667, 0.2517], ["H", 0.8333, 0.0, 0.2517], ["H", 0.6667, 0.1667, 0.2517], ["H", 0.8333, 0.5, 0.2517], ["H", 0.0, 0.8333, 0.2517], ["H", 0.0, 0.3333, 0.2517], ["O", 0.684, 0.5573, 0.8211], ["O", 0.9153, 0.5816, 0.7978], ["O", 0.0224, 0.6523, 0.9121], ["O", 0.5396, 0.1979, 0.6726], ["Ta", 0.1551, 0.6425, 0.9405], ["O", 0.4268, 0.4561, 0.859], ["Ta", 0.1246, 0.6776, 0.7452], ["Ta", 0.0219, 0.348, 0.7913], ["O", 0.6696, 0.8171, 0.6206], ["O", 0.6277, 0.2549, 0.7259], ["O", 0.1801, 0.7965, 0.7832], ["Ge", 0.3274, 0.6702, 0.6895], ["O", 0.905, 0.3556, 0.8192], ["O", 0.9885, 0.0174, 0.622], ["O", 0.1944, 0.412, 0.8197], ["O", 0.6753, 0.413, 0.8647], ["Ta", 0.7587, 0.4228, 0.8238], ["O", 0.3178, 0.625, 0.8783], ["O", 0.1272, 0.5329, 0.7745], ["Ta", 0.9288, 0.1129, 0.6502], ["O", 0.5125, 0.6962, 0.8273], ["Ta", 0.8472, 0.5474, 0.8909], ["O", 0.8765, 0.8523, 0.7132], ["O", 0.1875, 0.8301, 0.9645], ["O", 0.8411, 0.7097, 0.8758], ["O", 0.5524, 0.7348, 0.9129], ["Ge", 0.7156, 0.2552, 0.9406], ["O", 0.3924, 0.0047, 0.8136], ["O", 0.6465, 0.7364, 0.7789], ["O", 0.1974, 0.9958, 0.9191], ["Ge", 0.0596, 0.0539, 0.7709], ["O", 0.3071, 0.6586, 0.9663], ["O", 0.3446, 0.9274, 0.6821], ["O", 0.5165, 0.5309, 0.9644], ["Ta", 0.4792, 0.0681, 0.8493], ["O", 0.7752, 0.9863, 0.6742], ["O", 0.4168, 0.179, 0.8698], ["O", 0.2981, 0.1262, 0.7078], ["O", 0.807, 0.6668, 0.9646], ["Ge", 0.9356, 0.8667, 0.8559], ["O", 0.015, 0.4971, 0.6212], ["O", 0.928, 0.8688, 0.7712], ["O", 0.341, 0.1424, 0.9658], ["O", 0.4988, 0.9299, 0.8719], ["O", 0.9478, 0.5304, 0.7325], ["Ta", 0.4921, 0.3779, 0.885], ["Ge", 0.3128, 0.9857, 0.779], ["O", 0.3299, 0.8228, 0.9195], ["Ta", 0.7617, 0.3866, 0.7507], ["O", 0.4973, 0.803, 0.6793], ["Ge", 0.4386, 0.7833, 0.8965], ["Ta", 0.024, 0.0046, 0.9215], ["O", 0.08, 0.1059, 0.7358], ["O", 0.8702, 0.2981, 0.763], ["O", 0.1982, 0.3352, 0.9661], ["O", 0.8064, 0.1833, 0.9614], ["Ta", 0.6655, 0.6863, 0.9403], ["O", 0.6527, 0.2069, 0.8378], ["Ta", 0.3308, 0.5654, 0.8409], ["Ge", 0.2023, 0.3522, 0.9297], ["O", 0.6546, 0.5219, 0.9103], ["Ta", 0.1521, 0.4708, 0.644], ["O", 0.8119, 0.3731, 0.9128], ["Ge", 0.6625, 0.813, 0.6887], ["Ge", 0.6676, 0.6616, 0.6344], ["O", 0.3563, 0.1704, 0.6219], ["Ta", 0.0751, 0.9841, 0.7042], ["O", 0.7297, 0.5572, 0.7471], ["O", 0.8214, 0.6628, 0.6209], ["O", 0.5059, 0.0197, 0.6218], ["O", 0.1885, 0.8393, 0.6219], ["O", 0.1773, 0.6593, 0.6683], ["O", 0.4834, 0.9889, 0.9675], ["O", 0.8297, 0.1516, 0.6199], ["O", 0.6638, 0.3281, 0.6204], ["O", 0.0751, 0.8519, 0.8371], ["O", 0.0181, 0.0091, 0.9632], ["Ta", 0.7632, 0.7446, 0.7472], ["O", 0.0655, 0.1027, 0.6768], ["O", 0.0649, 0.8547, 0.6736], ["O", 0.2271, 0.0855, 0.7844], ["O", 0.5426, 0.1452, 0.9223], ["O", 0.9424, 0.5601, 0.8525], ["O", 0.0065, 0.5242, 0.9661], ["O", 0.9964, 0.3044, 0.6634], ["O", 0.6695, 0.3419, 0.788], ["Ta", 0.3617, 0.0141, 0.9408], ["O", 0.1181, 0.8362, 0.7302], ["O", 0.6206, 0.7617, 0.7247], ["O", 0.6724, 0.6724, 0.6712], ["O", 0.352, 0.3528, 0.9134], ["O", 0.0136, 0.1646, 0.7898], ["O", 0.6645, 0.3411, 0.9657], ["O", 0.0516, 0.1937, 0.9182], ["O", 0.1629, 0.3312, 0.6201], ["O", 0.8162, 0.868, 0.8304], ["O", 0.4116, 0.0094, 0.7481], ["Ge", 0.6754, 0.7126, 0.8143], ["O", 0.0156, 0.0091, 0.8788], ["O", 0.6617, 0.8233, 0.9658], ["Ta", 0.4437, 0.0913, 0.707], ["Ta", 0.0759, 0.6921, 0.821], ["O", 0.2822, 0.5006, 0.6766], ["O", 0.2388, 0.68, 0.8307], ["O", 0.8401, 0.84, 0.9221], ["O", 0.5143, 0.5098, 0.6204], ["Ge", 0.5155, 0.1785, 0.6361], ["Ge", 0.1935, 0.8274, 0.6584], ["O", 0.3089, 0.6278, 0.6209], ["O", 0.1699, 0.4933, 0.9218], ["O", 0.2753, 0.6795, 0.7244]]}, "definitions": "The barrier for holes is the channel's valence edge less the insulator's, and that for electrons is the insulator's conduction edge less the channel's. By our own rule, the glass's valence edge passes over one filled level for every 20 anions, which in oxides usually puts it 0.2 to 0.7 eV under the highest, and with nitrogen can put it further. Its conduction edge passes over up to as many empty levels that are spread over fewer than ten atoms.", "run_times": ["r²SCAN and HSE06 on the channel's crystal (8 atoms): 8 s on 16 vCPUs (Intel Xeon).", "melt, quench and vibrations of the glass with PET-MAD, 6 runs (99 atoms): 1,919 to 2,270 s each on 4 vCPUs (AMD EPYC).", "r²SCAN relaxation of the glass in the DFT code, 6 runs (99 atoms): 188 to 647 s each on 16 vCPUs (AMD EPYC, Intel Xeon).", "levels of the glass in the DFT code, once with HSE06 and twice with dielectric-dependent PBE0, 6 runs (99 atoms): 262 to 554 s each on 16 vCPUs (AMD EPYC, Intel Xeon).", "melt and quench of the insulator on the channel with PET-MAD, 10 runs (279 atoms): 1,323 to 2,116 s each on 16 vCPUs (AMD EPYC).", "r²SCAN relaxation of the stack in the DFT code, 10 runs (375 atoms): 191 to 733 s each on 16 vCPUs (AMD EPYC, Intel Xeon)."]}